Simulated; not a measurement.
{"formula": "Ba2CeTcO6", "space_group": "Fm-3m", "property": "refractive index and optical absorption", "method": {"name": "r²SCAN by independent particles, moved to HSE06's gap, without excitons, local fields, phonons or spin–orbit coupling", "program": "dft", "known_error": "We have no test on magnets, and in our tests on 54 other crystals with direct gaps over 1.2 eV, it missed the refractive index measured below the gap by 3% on average."}, "notes": ["The onsets share the error of HSE06's gap. In our one test on a magnet of a 4d or 5d metal HSE06's gap was about 2 eV wider than the measured one, and in 44 magnetic insulators of 3d metals it missed by 0.7 eV on average.", "The remaining notes are on the crystal's structure and ground state.", "r²SCAN can choose the wrong magnetic order, or give one to a crystal that really has none."], "caution": "Some of these results are doubtful; see the notes after them.", "structure": {"cell": {"a": 8.473}, "sites": [["Ba", "8c", 0.25, 0.25, 0.25], ["Ce", "4a", 0, 0, 0], ["Tc", "4b", 0.5, 0.5, 0.5], ["O", "24e", 0.2628, 0, 0]], "relaxed_in": "r²SCAN", "starting_structure": "a calculated one from the Alexandria database"}, "values": {"refractive_index_at_long_wavelengths": 2.28, "electronic_permittivity": 5.19, "refractive_index_at_589_nm": 2.43, "abbe_number": null, "onset_of_direct_absorption_at_1_per_μm_eV": 2.71, "onset_above_band_gap_eV": 0.36, "onset_of_direct_absorption_at_10_per_μm_eV": 3.07, "direct_absorption_at_589_nm_per_μm": 0, "efficiency_of_an_ideal_solar_cell_0.5_μm_thick_by_direct_absorption_percent": 7.9}, "ground_state": {"method": "r²SCAN", "program": "dft", "energy_above_hull_meV_per_atom": 0, "magnetic_order": "antiferromagnetic"}, "notes_on_the_results": {"notes": ["Every transition is moved up by 1.60 eV, which makes the least direct gap 2.50 eV, as in HSE06. The band gap in HSE06 is 2.34 eV, and without phonons nothing is absorbed between the two.", "The transition across r²SCAN's least direct gap is forbidden or nearly so: its Kane energy 2|p|²/m is under 0.01 eV. No transition at that point up to 3.0 eV higher has a mean Kane energy of 1 eV.", "Some polarisation reaches 1 per μm at 2.70 eV, and at 3.00 eV all of them do, a spread of 0.30 eV.", "Up to 9 eV, the mean ε₂, smoothed by 0.1 eV, has peaks of 6.3 at 3.2 eV, 2.2 at 4.2 eV, 4.1 at 6.1 eV and 5.0 at 6.6 eV.", "The mean index rises by 0.2021 from 656 to 486 nm, for an Abbe number of 7.1, which doesn't count, since the crystal absorbs at or near those wavelengths.", "Sunlight (AM1.5G) offers 8.3 mA/cm² above the band gap of 2.34 eV, of which a film 500 nm thick on a mirror, with no reflection at its front, absorbs 4.2 by direct transitions. With only the radiative loss of a perfect absorber with that gap, a film's efficiency would be 7.9%. That is as uncertain as the absorption near the edge.", "The shift exceeds the gap that it corrects, so the strength of the absorption near the edge is uncertain. Where that absorption is strong, the index is uncertain too, even at long wavelengths. In a magnet one shift for all transitions is crude, and those within an ion's own shell, which colour many such crystals, are missing. Its magnetic order, with its orbitals, has less symmetry than the given structure, and so adds to any difference between polarisations. Domains, or warmth, would average that part out. r²SCAN misplaces the f levels of Ce, so the transitions from or to them are unreliable.", "The order of its spins splits polarisations that the given structure makes alike, so the spread of the onsets is unsure, and the birefringence may owe something to that order.", "The remaining notes are on the crystal's structure and ground state.", "Without a U, the gap in r²SCAN of a compound with moments on an open d shell can be several times too narrow."]}, "run_times": {"this_property": ["HSE06 single point with band energies (20 atoms, 32 k-points, bands at 1 k-point, spin-polarised): 3.0 min on 16 vCPUs (AMD EPYC).", "r²SCAN single point with independent-particle optics, 2 runs (20 atoms, 150 k-points, spin-polarised): 37 s (1 k-point for the optics, 81 empty bands) and 8.1 min (118 empty bands, k·p interpolation between the k-points) on 16 vCPUs (AMD EPYC).", "Together these used 3.1 vCPU-hours."]}}